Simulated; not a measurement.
{"formula": "ZrGeTe4", "space_group": "Cmc2_1", "property": "band gap", "method": {"name": "HSE06, without phonons or spin–orbit coupling, but for the values that name the coupling", "program": "dft"}, "notes": ["The change that spin–orbit coupling makes to the gap is from HSE06 made self-consistent with it.", "In our tests on 16 gaps under 4 eV, HSE06 with the coupling was 0.2 eV narrower than measured on average, and it can be 1 eV narrower in an ionic crystal.", "Coordinates of k are in the reciprocal axes of the conventional cell."], "structure": {"cell": {"a": 4.007, "b": 16.194, "c": 11.078}, "sites": [["Zr", "4a", 0, 0.1529, 0], ["Ge", "4a", 0, 0.2716, 0.1911], ["Te", "4a", 0, 0.1208, 0.7264], ["Te", "4a", 0, 0.2217, 0.4233], ["Te", "4a", 0, 0.3994, 0.6859], ["Te", "4a", 0, 0.4815, 0.4698]], "relaxed_in": "r²SCAN+rVV10", "starting_structure": "a measured one from the Crystallography Open Database"}, "values": {"band_gap_eV": 0.75, "gap_type": "indirect", "valence_top_at": "zone-boundary point k = (0, 1, 0)", "conduction_bottom_at": "zone-boundary point k = (0, 0, 0.5)", "least_direct_gap_eV": 0.86, "least_direct_gap_at": "zone-boundary point k = (0, 1, 0)", "band_gap_with_spin_orbit_eV": 0.63, "least_direct_gap_with_spin_orbit_eV": 0.74}, "measured": ["The measured optical gap is about 0.5 eV, an indirect gap, at room temperature, from a Tauc plot, on bulk flakes, taken here to be of the form with space group Cmc2_1 (Yan et al., ACS Applied Materials & Interfaces, 2021).", "A measured optical gap includes the effect of vibrations, which usually narrow it, by as much as 1 eV in the widest gaps. The exciton's binding lowers it too, and only some calculations include that. It can lie above a calculated one where the gap is indirect or forbidden, or where it is read from a Tauc plot, which depends on the kind of transition that is assumed."], "ground_state": {"method": "r²SCAN+rVV10", "program": "dft", "energy_above_hull_meV_per_atom": 0, "band_gap_eV": 0.46, "band_gap_with_spin_orbit_eV": 0.37, "magnetic_order": "none"}, "notes_on_the_results": {"on_the_method": {"known_error": "In our tests on 27 semiconductors to which it gave under 1 eV, HSE06 missed the measured gap by 0.2 eV on average."}}, "run_times": {"this_property": ["HSE06 single point with band energies (12 atoms, 81 k-points, bands at 4 k-points): 57 s on 32 vCPUs (AMD EPYC).", "HSE06 single point with band energies (12 atoms, 10 k-points, bands at 2 k-points): 23 s on 16 vCPUs (AMD EPYC).", "HSE06+SOC single point with band energies (12 atoms, 10 k-points, bands at 2 k-points): 68 s on 32 vCPUs (AMD EPYC).", "Together these used 73 vCPU-minutes."]}}